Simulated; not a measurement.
{"formula": "ScNiIrGa", "space_group": "I-4m2", "property": "relaxed structure and formation energy", "method": {"name": "r²SCAN", "program": "our DFT code", "known_error": "On alloys and other crystals with few anions or none in our tests, it missed measured formation enthalpies by 0.05 eV per atom and volumes by 1.5% on average. Its competing phases and elements may have used any of our builds. Put on one zero, their energies agreed within 0.13 meV per atom in nine of ten, but about one magnetic run in fifty ended in another state."}, "notes": ["A learned potential took the relaxation's first steps, and DFT finished it. No distortion of lower symmetry was looked for, except any that an order of spins or orbitals brings, so the crystal may be unstable against one.", "The values with spin–orbit coupling rest on a further run, with no atom moved. All the others leave it out. In our tests on six compounds, our DFT code and VASP differed by 0.01 eV per atom on average in the coupling's effect on the formation energy.", "The hull is built from a list of measured and predicted phases of these elements, in the same method. Most of those were relaxed by a learned potential and then loosely by DFT, which in a few left the potential's cell as it was.", "In our tests the cohesive energies of 22 transition metals missed by 0.4 eV per atom on average, and a compound carries its elements' errors in proportion.", "The states at the Fermi level are averaged over about 0.1 eV.", "The formation energy is relative to hcp Sc (ferromagnetic in r²SCAN, unlike the real metal; the moments lower that metal by about 40 meV per Sc atom), ferromagnetic fcc Ni, fcc Ir and α-Ga.", "Our list of phases has no other structure of this formula, so none was compared."], "values": {"formation_energy_eV_per_atom": -0.701, "energy_above_hull_meV_per_atom": 64, "cohesive_energy_eV_per_atom": 5.36, "band_gap_eV": 0.0, "states_at_fermi_level_per_eV_per_atom": 0.31, "unenhanced_sommerfeld_coefficient_mJ_per_K2_per_mol_of_atoms": 0.73, "density_g_per_cm3": 10.53, "volume_Å3_per_atom": 14.41, "magnetic_order": "none", "formation_energy_with_spin_orbit_eV_per_atom": -0.69, "band_gap_with_spin_orbit_eV": 0.0, "states_at_fermi_level_with_spin_orbit_per_eV_per_atom": 0.31, "dimensions_of_bonding": 3, "is_polar": false, "nearest_neighbours_Å": {"Ni–Ga": 2.67, "Sc–Ir": 2.67, "Sc–Ni": 2.67}, "neighbours": {"Sc": "4 Ni at 2.67 Å, 4 Ir at 2.67 Å and 4 Ga at 2.90 Å [cuboctahedron]", "Ni": "4 Sc at 2.67 Å, 4 Ga at 2.67 Å and 4 Ir at 2.90 Å [cuboctahedron]", "Ir": "4 Sc at 2.67 Å, 4 Ga at 2.67 Å and 4 Ni at 2.90 Å [cuboctahedron]", "Ga": "4 Ni at 2.67 Å, 4 Ir at 2.67 Å and 4 Sc at 2.90 Å [cuboctahedron]"}, "lowest_mixture_of_other_formulas": [{"formula": "Ni13Ga9", "space_group": "C2/m", "share_of_atoms": 0.423, "formation_energy_eV_per_atom": -0.376, "structure_is_from": "the Materials Project"}, {"formula": "ScIr", "space_group": "Pm-3m", "share_of_atoms": 0.365, "formation_energy_eV_per_atom": -1.122, "structure_is_from": "the Materials Project"}, {"formula": "Sc6Ir5Ga7", "space_group": "P6_3/mcm", "share_of_atoms": 0.173, "formation_energy_eV_per_atom": -0.943, "structure_is_from": "OQMD"}, {"formula": "ScIr2Ga", "space_group": "Fm-3m", "share_of_atoms": 0.038, "formation_energy_eV_per_atom": -0.872, "structure_is_from": "the Materials Project"}], "energy_above_that_mixture_meV_per_atom": 64}, "structure": {"cell": {"a": 4.106, "c": 6.836}, "sites": [["Sc", "2a", 0, 0, 0], ["Ni", "2c", 0, 0.5, 0.25], ["Ir", "2d", 0, 0.5, 0.75], ["Ga", "2b", 0, 0, 0.5]], "relaxed_in": "r²SCAN", "before_relaxation": {"source": "a calculated one from the Alexandria database", "space_group": "I-4m2", "cell": {"a": 4.163, "c": 6.84}, "sites": [["Sc", "2a", 0, 0, 0], ["Ni", "2c", 0, 0.5, 0.25], ["Ir", "2d", 0, 0.5, 0.75], ["Ga", "2b", 0, 0, 0.5]]}}, "notes_on_the_results": {"notes": ["No lower state came from starting with parallel or opposed spins."]}, "run_times": {"relaxation_and_ground_state": ["The learned potential PET-OMat, first guess at the structure, which DFT may not use (4 atoms): 18 s on 4 vCPUs (Intel Xeon).", "Our DFT code, r²SCAN single point, 8 runs: from 6 s (4 atoms, 144 k-points, spin-polarised) to 33 s (8 atoms, 300 k-points, spin-polarised, light settings) on 4 vCPUs (AMD EPYC), summing to 1.9 min.", "Our DFT code, r²SCAN relaxation (4 atoms, 9×9×9 k-mesh, 5 steps): 14 s on 4 vCPUs (AMD EPYC).", "Our DFT code, r²SCAN relaxation (4 atoms, 3,888 k-points, 6 steps): 16 s on 16 vCPUs (AMD EPYC).", "Our DFT code, r²SCAN single point with band energies (4 atoms, 800 k-points, bands at 301 k-points): 19 s on 4 vCPUs (AMD EPYC).", "Our DFT code, r²SCAN single point with density of states (4 atoms, 14×14×14 k-mesh): 20 s on 4 vCPUs (AMD EPYC).", "Our DFT code, r²SCAN+SOC single point with density of states (4 atoms, 14×14×14 k-mesh): 17 s on 16 vCPUs (AMD EPYC).", "Together these used 21 vCPU-minutes."]}}